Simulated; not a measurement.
{"formula": "LaTiO2N", "space_group": "I2_12_12_1", "property": "Seebeck coefficient against doping and temperature", "of": {"carriers": "holes"}, "method": {"name": "Boltzmann equation at a constant relaxation time, on HSE06's bands with spin–orbit coupling, as our own script fitted them to its levels and r²SCAN's", "program": "The DFT code and BoltzTraP2 26.3.1", "known_error": "In our only tests with gaps over 1 eV in r²SCAN, on three oxides and TiCoSb, whose gaps reach 2.2 eV, it fell short of all 14 measured coefficients, typically by a third."}, "notes": ["BoltzTraP2 interpolated the bands from 342 k-points that symmetry leaves distinct, and misses further points near the edges by about 1 meV.", "Each mass is that of one parabolic band with as many holes and the same conductivity or Seebeck coefficient.", "While one sign of carrier conducts, the coefficient depends on how the relaxation time changes with energy, and not on its length. The second set of values has scattering in proportion to the density of states, which in doped crystals missed measurements by more, nearly always falling short, and sometimes had the wrong sign.", "The highest power factor is sought among the dopings of 10¹⁷ to 10²¹ per cm³ that give the coefficient the carriers' own sign, and leave the Fermi level within 0.5 eV of the gap.", "Doping only moves the Fermi level in the static crystal's bands, which is crude at 10²¹ per cm³. Phonon drag and polarons are left out, and whether the crystal can be so doped or so heated isn't calculated.", "The remaining notes are on the crystal's structure and ground state.", "The gap in r²SCAN is typically 20 to 30% too narrow, by our tests."], "caution": "Some of these results are doubtful; see the notes after them.", "values": {"net_doping_per_cm3": [1e+18, 1e+19, 1e+20, 1e+21], "seebeck_coefficient_microvolt_per_K": {"300 K": [607, 409, 216, 51], "600 K": [677, 479, 281, 96], "900 K": [716, 518, 320, 130]}, "seebeck_coefficient_with_scattering_by_density_of_states_microvolt_per_K": {"300 K": [550, 355, 182, 41], "600 K": [648, 451, 257, 78], "900 K": [690, 492, 295, 105]}, "seebeck_coefficient_by_axis_microvolt_per_K": {"a": {"300 K": [608, 411, 217, 48], "600 K": [674, 476, 278, 88], "900 K": [707, 509, 310, 114]}, "b": {"300 K": [608, 410, 217, 53], "600 K": [679, 481, 283, 100], "900 K": [720, 522, 324, 136]}, "c": {"300 K": [516, 318, 124, -3], "600 K": [585, 387, 190, 38], "900 K": [653, 458, 266, 168]}}, "conductivity_over_relaxation_time_1e18_per_ohm_m_s": {"300 K": [0.03, 0.3, 2.9, 26], "600 K": [0.028, 0.28, 2.7, 25], "900 K": [0.026, 0.26, 2.5, 23]}, "conductivity_over_relaxation_time_by_axis_1e18_per_ohm_m_s": {"a": {"300 K": [0.028, 0.28, 2.8, 24], "600 K": [0.026, 0.26, 2.6, 22], "900 K": [0.023, 0.23, 2.3, 20]}, "b": {"300 K": [0.06, 0.6, 6.0, 53], "600 K": [0.057, 0.56, 5.6, 52], "900 K": [0.053, 0.53, 5.3, 50]}, "c": {"300 K": [0.00098, 0.0095, 0.071, 0.13], "600 K": [0.00043, 0.0043, 0.037, 0.13], "900 K": [0.00027, 0.0027, 0.025, 0.14]}}, "fermi_level_below_the_valence_band_top_eV": {"300 K": [-0.11, -0.05, 0.01, 0.16], "600 K": [-0.28, -0.16, -0.04, 0.15], "900 K": [-0.47, -0.29, -0.11, 0.13]}, "conductivity_mass_in_electron_masses": {"300 K": [0.95, 0.95, 0.96, 1.1], "600 K": [1.0, 1.0, 1.0, 1.1], "900 K": [1.1, 1.1, 1.1, 1.2]}, "seebeck_mass_in_electron_masses": {"300 K": [2.4, 2.4, 2.4, 1.7], "600 K": [2.1, 2.1, 2.0, 1.7], "900 K": [1.9, 1.9, 1.8, 1.7]}, "highest_power_factor_over_relaxation_time_1e10_W_per_m_K2_s": {"300 K": 15, "600 K": 29, "900 K": 42}, "doping_at_that_power_factor_per_cm3": {"300 K": 2e+20, "600 K": 4e+20, "900 K": 6e+20}, "seebeck_coefficient_at_that_power_factor_microvolt_per_K": {"300 K": 161, "600 K": 169, "900 K": 172}, "gap_of_these_bands_eV": 2.28}, "structure": {"cell": {"a": 5.614, "b": 5.629, "c": 7.778}, "sites": [["La", "4b", 0.25, 0.0072, 0], ["Ti", "4a", 0.7302, 0, 0.25], ["O", "4b", 0.25, 0.5727, 0], ["O", "4c", 0, 0.25, 0.2062], ["N", "4c", 0, 0.25, 0.7849]], "relaxed_in": "r²SCAN", "starting_structure": "a calculated one from the Materials Project"}, "ground_state": {"method": "r²SCAN", "program": "dft", "energy_above_hull_meV_per_atom": 0, "magnetic_order": "none"}, "notes_on_the_results": {"notes": ["The bands are r²SCAN's, corrected by a fit to HSE06's own levels at 62 k-points. Near the edges the fit misses a point that is left out of it by about 6 meV, on average.", "The bands have a gap of 2.28 eV, against a gap of 1.59 eV in r²SCAN with spin–orbit coupling. HSE06 places f bands only roughly, so these results would be unreliable if the narrow f bands of La lay near a band edge, which this calculation doesn't tell.", "Within 0.3 eV of their top, the valence bands have maxima at a point near k = (0, 0, 0.38) (2 valleys, in one spin–orbit branch) and at a point near k = (0, 0, 0.4) (2 valleys, in one spin–orbit branch, 0.02 eV lower). Here k is in the reciprocal axes of the conventional cell. Valleys with a barrier of under 15 meV between them count as one. Where the coupling parts the spins, a valley that is named for a point may lie beside it.", "The values without an axis are for grains of all orientations side by side. It can conduct under 5% as well along c as it does at best, so the coefficient there is of little use."]}, "run_times": {"this_property": ["r²SCAN+SOC single point with band energies, 4 runs (10 atoms, 4×4×4 k-mesh): from 15 s (bands at 58 k-points) to 33 s (bands at 164 k-points) on 16 vCPUs (AMD EPYC), summing to 87 s.", "r²SCAN+SOC single point with band energies, 2 runs (10 atoms, 4×4×4 k-mesh): 19 s (bands at 5 k-points) and 20 s (bands at 13 k-points) on 4 vCPUs (AMD EPYC).", "Gaussian-process model of a hybrid's correction to the bands, 4 runs: 2 to 3 s each on 4 vCPUs (AMD EPYC), summing to 11 s.", "HSE06+SOC single point with band energies, 3 runs (10 atoms, 48 k-points, light settings): from 72 s to 87 s (both of those: bands at 15 k-points) on 16 vCPUs (AMD EPYC), summing to 4.0 min.", "BoltzTraP2, band interpolation and Boltzmann transport (10 atoms, 14 bands, 342 irreducible k-points): 12 s on 4 vCPUs (AMD EPYC).", "BoltzTraP2, band interpolation and search for valleys (10 atoms, 14 bands, 342 irreducible k-points): 6 s on 4 vCPUs (AMD EPYC).", "Together these used 92 vCPU-minutes."]}}